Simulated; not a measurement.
{"formula": "TeSe2", "space_group": "P2_1", "property": "large polarons", "method": {"name": "r²SCAN+rVV10, by Fröhlich's model and Feynman's solution of it, from the band masses, the Born charges and the vibrations at Γ, with the response to a field in r²SCAN", "program": "dft", "known_error": "In our tests on six simple semiconductors and halides, the electrons' coupling lay within 20% of the value that follows from measurements in five (listed by Devreese, arXiv:cond-mat/0004497) and was half of it in CuCl (whose measured phonon we took from memory), and holes, edges of d or f bands and compounds of Pb, Bi or Po weren't tested."}, "notes": ["Spin–orbit coupling is left out. Where an edge is made of the levels of Te or Se, other than s levels, it can change that carrier's mass severalfold, and the other values change with the mass.", "Masses are in electron masses, at the polar phonons' energy from each band edge, and α is the Fröhlich coupling. The model leaves out short-range forces, which can trap a carrier whatever its α.", "Here k is in the reciprocal vectors of the cell that is given.", "The remaining notes are on the crystal's structure and ground state.", "Without spin–orbit coupling, a narrow gap in r²SCAN+rVV10 of a compound of Sb, Te, Hg or Tl can be too wide as well as too narrow."], "caution": "Some of these results are doubtful; see the notes after them.", "structure": {"cell": {"a": 5.245, "b": 4.15, "c": 8.799, "beta": 102.66}, "sites": [["Te", "2a", 0.0989, 0, 0.2296], ["Se", "2a", 0.2839, 0.8975, 0.8781], ["Se", "2a", 0.489, 0.391, 0.331]], "relaxed_in": "r²SCAN+rVV10", "starting_structure": "a calculated one from the Alexandria database"}, "values": {"electron_frohlich_coupling": null, "electron_polaron_binding_meV": null, "electron_polaron_mass_m_e": null, "hole_frohlich_coupling": 0.459, "hole_polaron_binding_meV": 7.2, "hole_polaron_mass_m_e": 0.37, "mean_longitudinal_polar_phonon_meV": 16}, "ground_state": {"method": "r²SCAN+rVV10", "program": "dft", "energy_above_hull_meV_per_atom": 28, "magnetic_order": "none"}, "notes_on_the_results": {"notes": ["ε∞ is 11.41 and ε₀ is 16.2, and 1/ε∞ − 1/ε₀, as a mean over directions, is 0.0242. The longitudinal polar modes that screen most lie between 13 and 24 meV.", "Electrons, at a point near k = (0.29, 0, −0.5): the conductivity mass is 0.42, and α uses ⟨√m⟩² = 0.43. Summed over the polar modes, α is 0.47, and with a mean phonon of 16 meV the length √(ħ/2mω) is 23.8 Å. The polaron is bound by 7.3 meV, and its mass is 0.46. None of these numbers for the electrons counts as a value, since in r²SCAN+rVV10 another valley at a point near k = (0.5, 0, −0.13), or a flat stretch of the band, lies within 0.05 eV of their edge, and the model leaves that out.", "Holes, at a point near k = (0.4, 0.33, 0.35): the conductivity mass is 0.34, and α uses ⟨√m⟩² = 0.38. Summed over the polar modes, α is 0.46, and with a mean phonon of 16 meV the length √(ħ/2mω) is 25.2 Å. The polaron is bound by 7.2 meV, and its mass is 0.37. With the band's anisotropy, the coupling is taken to add to the polaron's mass as α = 0.52 would in a round band. By direction and band, the masses run from about 0.19 to 1.1 or more, so one mass stands for them only roughly.", "With so narrow a calculated gap, ε∞ and a light band's mass can be far off, and the polarons' values with them.", "The remaining notes are on the crystal's structure and ground state.", "The crystal lies 28 meV per atom above another structure of this formula, one from the Materials Project in space group C2."]}, "run_times": {"this_property": ["r²SCAN+rVV10 finite-difference Γ-point phonons with their ground state (6 atoms, 120 k-points): 67 s on 16 vCPUs (AMD EPYC).", "r²SCAN DFPT permittivity and Born charges with their ground state (6 atoms, 120 k-points, further k-points of its own for the field's response): 50 s on 16 vCPUs (AMD EPYC).", "r²SCAN+rVV10 single point with band energies, 2 runs (6 atoms, 48 k-points): 8 s (bands at 197 k-points) and 19 s (bands at 393 k-points) on 16 vCPUs (AMD EPYC).", "r²SCAN+rVV10 single point with band energies, 4 runs (6 atoms, 48 k-points): from 9 s (bands at 1 k-point) to 13 s (bands at 26 k-points) on 4 vCPUs (AMD EPYC), summing to 42 s.", "Together these used 41 vCPU-minutes."]}}